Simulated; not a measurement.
{"formula": "BaCa2MnCl8", "space_group": "P2/m", "property": "band gap", "method": {"name": "HSE06, without phonons or spin–orbit coupling", "program": "dft"}, "notes": ["The least direct gap is taken within one spin.", "Excitations within a partly filled d shell can absorb light far below this gap.", "Coordinates of k are in the reciprocal axes of the conventional cell.", "The remaining notes are on the crystal's structure and ground state.", "r²SCAN+U+rVV10 can choose the wrong magnetic order, or give one to a crystal that really has none."], "caution": "The crystal's structure or ground state is in some doubt; see the notes after the results.", "structure": {"cell": {"a": 6.24, "b": 8.432, "c": 6.401, "beta": 90.92}, "sites": [["Ba", "1a", 0, 0, 0], ["Ca", "2l", 0.5, 0.2647, 0.5], ["Mn", "1b", 0, 0.5, 0], ["Cl", "2m", 0.2686, 0, 0.6163], ["Cl", "2n", 0.2496, 0.5, 0.6692], ["Cl", "4o", 0.2424, 0.2886, 0.1539]], "relaxed_in": "r²SCAN+U+rVV10 (U = 1.7 eV on Mn)", "starting_structure": "a calculated one from the Alexandria database"}, "values": {"band_gap_eV": 5.53, "gap_type": "between opposite spins", "valence_top_at": "zone-boundary point k = (0, 0.5, 0)", "conduction_bottom_at": "Γ", "least_direct_gap_eV": 5.61, "least_direct_gap_at": "Γ", "sizes_of_the_largest_moments_within_atomic_spheres_μB": {"Mn": 4.51}}, "ground_state": {"method": "r²SCAN+U+rVV10", "program": "dft", "energy_above_hull_meV_per_atom": 68, "band_gap_eV": 4.67, "magnetic_order": "ferromagnetic", "kind_of_order_is_decided_in_this_method": false}, "notes_on_the_results": {"notes": ["The valence top is in the majority spin, and the conduction bottom in the other.", "The remaining notes are on the crystal's structure and ground state.", "The magnetic order is undecided, since the lowest states are too close to rank with confidence.", "The gap depends on the order: in r²SCAN+U+rVV10 and on the same k-points, another state, with opposed spins and no net moment, has a gap that is 0.15 eV wider."], "on_the_method": {"known_error": "We have no test on such salts of divalent manganese, and in our tests on ten ionic halides without moments, to which it gave 4 to 6 eV, HSE06 was 1.1 to 2.6 eV narrower than the measured band gap."}}, "run_times": {"this_property": ["HSE06 single point with band energies (12 atoms, 20 k-points, bands at 6 k-points, spin-polarised): 27 s on 16 vCPUs (Intel Xeon)."]}}